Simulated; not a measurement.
{"formula": "CsAg2LaBr6", "space_group": "C2/m", "property": "relaxed structure and formation energy", "method": {"name": "r²SCAN+rVV10", "program": "dft"}, "notes": ["The hull is built from a list of measured and predicted phases of these elements, in the same method. Most of those were relaxed by a learned potential and then loosely by DFT, which in a few left the potential's cell as it was.", "In our tests the cohesive energies of 22 transition metals missed by 0.4 eV per atom on average, and a compound carries its elements' errors in proportion.", "A label such as Br1 counts that element's sites, in the structure's order.", "The formation energy is relative to bcc Cs, fcc Ag, double hcp La and solid Br₂.", "Our list of phases has no other structure of this formula, so none was compared.", "r²SCAN+rVV10 puts Cu's and Ag's filled d levels too high, so such a compound's gap is typically 1 to 2 eV too narrow, and can close."], "structure": {"cell": {"a": 9.367, "b": 11.117, "c": 7.102, "beta": 92.96}, "sites": [["Cs", "2a", 0, 0, 0], ["Ag", "4h", 0, 0.3677, 0.5], ["La", "2b", 0, 0.5, 0], ["Br", "4i", 0.2831, 0, 0.6836], ["Br", "8j", 0.1583, 0.3136, 0.7991]], "relaxed_in": "r²SCAN+rVV10", "before_relaxation": {"source": "a calculated one from the Alexandria database", "space_group": "C2/c", "cell": {"a": 15.764, "b": 12.628, "c": 9.525, "beta": 114.7}, "sites": [["Cs", "4e", 0, 0.1909, 0.25], ["Ag", "8f", 0.2332, 0.3586, 0.926], ["La", "4e", 0, 0.7482, 0.25], ["Br", "8f", 0.0952, 0.075, 0.974], ["Br", "8f", 0.0961, 0.3998, 0.0055], ["Br", "8f", 0.1581, 0.2494, 0.6591]]}}, "values": {"formation_energy_eV_per_atom": -1.425, "energy_above_hull_meV_per_atom": 97, "cohesive_energy_eV_per_atom": 3.45, "band_gap_eV": 3.08, "gap_is_direct": true, "least_direct_gap_eV": 3.08, "density_g_per_cm3": 4.35, "volume_Å3_per_atom": 36.93, "magnetic_order": "none", "dimensions_of_bonding": 3, "is_polar": false, "nearest_neighbours_Å": {"Ag–Br": 2.6, "La–Br": 2.95, "Cs–Br": 3.56}, "neighbours": {"Cs": "10 Br (2 at 3.56, 4 at 4.01 and 4 at 4.08 Å, the nearest two 180° apart)", "Ag": "4 Br (2 at 2.60 and 2 at 2.88 Å) and 1 Ag at 2.94 Å [AgBr₄, with angles of 96, 98, 118 and 153°]", "La": "6 Br (2 at 2.95 and 4 at 2.96 Å) [LaBr₆ octahedron]", "Br1": "2 Ag at 2.88 Å, 1 La at 2.95 Å and 1 Cs at 3.56 Å", "Br2": "1 Ag at 2.60 Å, 1 La at 2.96 Å and 2 Cs at 4.01 and 4.08 Å"}, "shortest_distances_of_other_pairs_Å": {"Ag–La": 3.84}, "lowest_mixture_of_other_formulas": [{"formula": "AgBr", "space_group": "Fm-3m", "share_of_atoms": 0.4, "formation_energy_eV_per_atom": -0.436, "structure_is_from": "the Materials Project"}, {"formula": "Cs2LaBr5", "space_group": "Pnma", "share_of_atoms": 0.4, "formation_energy_eV_per_atom": -2.219, "structure_is_from": "the Materials Project"}, {"formula": "LaBr3", "space_group": "P6_3/m", "share_of_atoms": 0.2, "formation_energy_eV_per_atom": -2.301, "structure_is_from": "the Materials Project"}], "energy_above_that_mixture_meV_per_atom": 97}, "notes_on_the_results": {"notes": ["DFT reaches this structure both by itself and after a learned potential has taken the relaxation's first steps. No distortion of lower symmetry was looked for, except any that an order of spins or orbitals brings, so the crystal may be unstable against one.", "The crystal's relaxation began in space group C2/c with 20 atoms in the primitive cell, and ended within 0.03 Å of the higher symmetry of space group C2/m.", "Through its 4 Br, Ag shares edges with 1 Ag and 2 La. Through its 6 Br, La shares edges with 4 Ag. That count leaves out Cs.", "No moments survive from a start with parallel spins.", "The band gap is direct, at Γ."], "on_the_method": {"known_error": "On compounds with a large volume per atom in our tests, it missed measured formation enthalpies by 0.06 eV per atom and volumes by 1.7% on average. Its competing phases and elements may have used any of our builds. Put on one zero, their energies agreed within 0.13 meV per atom in nine of ten, but about one magnetic run in fifty ended in another state."}}, "run_times": {"relaxation_and_ground_state": ["The learned potential PET-MAD, first guess at the structure, which DFT may not use (20 atoms): 14 s on 4 vCPUs (Intel Xeon).", "r²SCAN+rVV10 single point, 2 runs (20 atoms, spin-polarised): 12 s (12 k-points) and 17 s (16 k-points) on 16 vCPUs (Intel Xeon).", "r²SCAN+rVV10 single point (10 atoms, 24 k-points, spin-polarised): 18 s on 4 vCPUs (Intel Xeon).", "r²SCAN+rVV10 relaxation, 7 runs: from 6 s (10 atoms, 120 k-points, 2 steps) to 33 s (20 atoms, 16 k-points, 9 steps) on 16 vCPUs, summing to 2.0 min.", "r²SCAN+rVV10 single point with band energies (10 atoms, 24 k-points, bands at 76 k-points): 10 s on 16 vCPUs (Intel Xeon).", "r²SCAN+rVV10 single point with band energies (10 atoms, 24 k-points, bands at 5 k-points): 13 s on 4 vCPUs (Intel Xeon).", "Together these used 45 vCPU-minutes."]}}